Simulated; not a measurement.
{"material": "amorphous B₅₀Si₅₀ oxynitride with 8% N", "nominal_atomic_percent": {"B": 18.64, "N": 5.02, "O": 57.71, "Si": 18.64}, "how_its_cells_were_made": "The learned potential PET-MAD-S 1.6 cooled 6 melts of about 102 atoms (starting temperature 4200 to 4500 K) at 120 K/ps, with its pressure corrected to DFT's, to 45% of their starting temperature, and then to 300 K in a few ps. VASP, in r²SCAN+rVV10 without spin, then relaxed each glass's atoms and volume at 0 K. Springs kept the hot anions from pairing. So fast a quench leaves more disorder than a real glass has, and the composition may really crystallise or unmix.", "caution": "Some of these results are doubtful; see the notes after them.", "cell": "Number 6 of 6. One cell's values scatter about the glass's.", "atoms_in_the_cell": {"B": 19, "N": 5, "O": 59, "Si": 19}, "structure": {"method": "A learned potential's quench, last relaxed in r²SCAN+rVV10 by our DFT code.", "cubic_cell_side_angstrom": 11.05, "positions_angstrom": {"B": [[6.66, 1.57, 7.36], [5.26, 7.02, 10.64], [7.88, 2.64, 5.51], [2.77, 2.93, 3.98], [5.36, 7.62, 3.02], [5.44, 9.65, 6.53], [6.95, 9.37, 3.23], [9.71, 1.49, 4.69], [1.91, 5.06, 8.98], [10.3, 8.86, 7.34], [6.99, 3.13, 1.4], [9.97, 7.99, 10.9], [5.25, 4.53, 0.32], [2.78, 3.72, 0.06], [7.03, 10.67, 1.48], [7.49, 7.34, 4.25], [9.08, 3.62, 8.77], [3.66, 9.59, 4.79], [5.28, 6.45, 5.15]], "N": [[6.06, 6.89, 4.11], [7.64, 9.47, 9.41], [4.47, 6.17, 6.11], [4.17, 3.58, 0.46], [3.34, 9.9, 3.51]], "O": [[6.04, 2.33, 1.94], [8.08, 4.52, 8.85], [2.12, 6.98, 10.6], [3.77, 9.48, 0.8], [5.54, 4.89, 8.26], [1.46, 5.69, 1.8], [1.09, 2.91, 7.07], [10.84, 7.25, 0.56], [10.21, 7.53, 7.78], [2.75, 9.2, 5.8], [3.03, 1.23, 7.64], [6.57, 4.25, 0.68], [1.79, 8.29, 1.87], [2.4, 8.45, 8.33], [3.05, 5.9, 8.5], [7.06, 6.95, 8.65], [3.78, 1.03, 1.27], [8.92, 0.66, 9.95], [4.1, 0.18, 9.87], [10.62, 3.83, 2.12], [8.42, 3.82, 5.0], [6.05, 8.65, 2.48], [10.16, 5.42, 6.25], [9.22, 9.66, 7.26], [10.11, 1.6, 3.37], [7.77, 8.67, 4.07], [0.43, 9.39, 6.95], [11.02, 1.35, 8.76], [5.0, 9.55, 5.27], [8.3, 2.8, 1.6], [1.32, 6.99, 6.42], [6.41, 7.56, 0.03], [8.52, 6.48, 4.46], [7.03, 10.68, 2.87], [6.69, 9.16, 6.82], [4.1, 7.41, 2.59], [1.87, 3.28, 0.98], [9.63, 3.22, 9.95], [10.12, 9.33, 10.59], [6.02, 10.93, 0.61], [3.86, 2.86, 3.16], [9.5, 3.08, 7.57], [10.54, 1.4, 5.81], [8.36, 1.5, 4.97], [3.45, 3.81, 7.17], [10.52, 1.61, 0.68], [0.71, 5.37, 8.43], [7.46, 5.61, 6.55], [2.83, 2.27, 5.17], [4.53, 7.75, 9.73], [5.53, 1.65, 8.13], [4.85, 5.77, 10.93], [4.74, 10.26, 7.54], [2.23, 4.15, 9.9], [8.86, 7.31, 10.53], [8.24, 10.26, 0.97], [1.69, 3.69, 3.62], [6.91, 2.61, 6.49], [7.51, 0.51, 7.49]], "Si": [[4.34, 0.55, 8.33], [8.69, 5.3, 5.56], [7.04, 5.46, 8.08], [3.26, 8.88, 2.28], [7.48, 7.85, 9.9], [4.42, 2.41, 1.73], [7.72, 9.97, 7.76], [1.79, 8.52, 6.8], [4.41, 10.88, 0.38], [1.31, 7.07, 0.99], [8.74, 10.22, 10.49], [1.14, 4.15, 2.15], [9.84, 2.42, 1.96], [10.78, 2.08, 7.29], [2.61, 2.5, 6.74], [3.02, 7.41, 9.35], [10.14, 1.7, 10.13], [0.08, 6.3, 7.2], [4.21, 5.18, 7.39]]}}, "density": {"method": "The volume that VASP's r²SCAN+rVV10 gave after the learned potential's quench.", "known_error": "It was 4% from the measured density (root mean square) in 45 oxide glasses and dense films.", "g_per_cm3": 2.16}, "thermal_conductivity": {"method": "Calculated by the harmonic theory of Allen and Feldman, in r²SCAN+rVV10 without spin, by our plane-wave PAW DFT code. That relaxed the cell's atoms again at its volume, to 0.003 eV/Å, and found its force constants by perturbation theory, at 500 eV and Γ. They were interpolated to 4×4×4 wavevectors, with the long-ranged forces of the Born charges. A mode's diffusivity sums its couplings to the others by the heat flux, and we gave that sum's delta function a Gaussian's standard deviation of 1.8 meV, which is four spacings of the lower half of the modes. The modes have Bose–Einstein statistics, and the structure is frozen at every temperature. Anharmonicity, the long free paths of sound waves, any electrons' heat and a film's interfaces are left out.", "known_error": "It usually reads low, and it failed its check on films. For about 55 bulk oxide glasses at room temperature, it gave a median 0.8 of the measured value, and 0.65 to 1.1 for eight in ten. About a quarter of those were measured as diffusivities, which we multiplied by our own heat capacities. For 19 oxide and nitride films the median was 0.8 too, but that range was 0.5 to 1.6, and it predicted the changes between one laboratory's films no better than assuming none. In–Zn and In–Ga–Zn oxides read 0.45 to 0.75, and no oxide of Hf or Zr could be checked. Other temperatures are nearly unchecked, and the cold values can be much lower still, as Si₃N₄'s was at 100 K.", "cautions": ["Some of these results are doubtful; see the notes after them."], "at_300_k_w_per_m_k": 0.823, "along_x_y_and_z_at_300_k_w_per_m_k": [0.913, 0.639, 0.916], "by_temperature_w_per_m_k": {"100 K": 0.414, "150 K": 0.567, "200 K": 0.677, "250 K": 0.759, "300 K": 0.823, "400 K": 0.915, "500 K": 0.976, "600 K": 1.02}, "notes_on_the_results": {"cautions": ["In this cell, some interpolated modes away from Γ are imaginary, and are left out."]}}, "dielectric_response": {"method": "Perturbation theory in r²SCAN+rVV10 by our DFT code, on a shifted 2×2×2 mesh, with the ions' part from the harmonic modes at Γ. One soft mode can dominate that part in a cell.", "known_error": "These weren't themselves checked against measurements. In 356 oxide cells both constants were a median 2% above those of a method in VASP, whose static constant erred by about 25% against measured oxides. That one was 1.6 to 1.8 times too high for five of nine films with much La or Zr, and only 0.4 to 0.6 of the four highest measured constants, those of Nb₂O₅, SrTa₂O₆, LaLuO₃ and a bismuth borate.", "electronic_dielectric_constant": 2.29, "static_dielectric_constant": 3.95, "mean_born_charges_e": {"B": 2.18, "N": -1.83, "O": -1.6, "Si": 3.28}}, "notes_on_the_results": {"caution": ["In this cell, as last relaxed in r²SCAN+rVV10 by our DFT code, boron has only two neighbours within 2 Å at 1 of 19 sites. The learned potential's fast quench often leaves such atoms, which a real glass needn't have. In r²SCAN+rVV10, cells with them typically have a harmonic mode at 1,800 to 2,100 cm⁻¹, which cells without them lack."]}, "run_times": ["r²SCAN+rVV10 relaxation, perturbation theory with a field and Allen–Feldman sums in our DFT code (102 atoms): 416 s on 16 vCPUs (AMD EPYC)."]}